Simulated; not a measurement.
{"formula": "BaTiO3", "space_group": "P4mm", "property": "point defect", "of": {"defect": "interstitial Na"}, "method": {"name": "DD-RSH-CAM supercell at one k-point, with the atoms relaxed from where r²SCAN left them after a search in PBEsol, and corrected for its size, with r²SCAN's changes of energy in a larger supercell of 130 atoms", "program": "VASP 6.6.1, with our DFT code for the band gap and the permittivities, and pydefect 0.10.1 for the correction", "known_error": "This sort of defect wasn't checked systematically, but donors' levels deeper than 0.1 eV were 0.4 eV from measured ones on average, and anion vacancies' 0.2 eV; those tests had no larger supercell and no relaxation in the hybrid. This method failed a later check on impurities of many sorts, though it would have passed without the cases in Ge. It missed 6 of 24 measured levels, and we allowed at most a fifth. With each missed one put at a band edge, it was off by 19% of the gap on average, and a guess of mid-gap by 28%. That leaves out 82 more, which it hadn't settled or hadn't been run for. Of the 17 in hosts other than Ge it missed 3, and was off by 14%, against that guess's 25%."}, "notes": ["Charges from +1 to −1 were calculated, in a supercell of 60 atoms whose images lie 9.8 Å apart. There, at one mean-value k-point, away from Γ, VASP relaxed ten defect structures with PBEsol, and then, with r²SCAN, the best at each charge that the defect held. A relaxation stops, often at its first step in the second functional, once it is predicted to gain under 4 meV more in the first or 8 meV in the second, and that gain is counted. One that runs out of steps may have up to 50 meV left. The size correction (after Kumagai and Oba) uses a static permittivity taken as 21 to over 200 by axis. In our DFT code's perturbation theory with r²SCAN a polar vibration is imaginary, at 129i cm⁻¹, so the crystal has no static permittivity of its own, and that vibration is taken as real and very soft.", "Only its likeliest places were calculated, so a lower one may have been missed. Only the nearest neighbours are listed, so longer bonds may be left out.", "A shallow level's depth isn't the hybrid's own, since the model takes its mass and permittivity from the study in r²SCAN.", "The remaining notes are on the crystal's structure and ground state.", "The gap in r²SCAN is typically 20 to 30% too narrow, by our tests."], "caution": "Some of these results are doubtful; see the notes after them.", "structure": {"cell": {"a": 3.972, "c": 4.113}, "sites": [["Ba", "1a", 0, 0, 0], ["Ti", "1b", 0.5, 0.5, 0.4819], ["O", "1b", 0.5, 0.5, 0.0391], ["O", "2c", 0.5, 0, 0.5222]], "relaxed_in": "r²SCAN", "starting_structure": "a measured one from the Crystallography Open Database"}, "values": {"host_band_gap_eV": 4.34, "stable_charges": [1, 0], "transition_levels": [{"charges": "+1/0", "above_valence_band_eV": 4.34, "below_conduction_band_eV": 0.0, "kind": "shallow donor"}]}, "ground_state": {"method": "r²SCAN", "program": "our DFT code", "energy_above_hull_meV_per_atom": 0, "magnetic_order": "none"}, "notes_on_the_results": {"notes": ["By its imaginary polar vibration the perfect crystal would distort at 0 K, and these numbers are for the undistorted form.", "VASP then relaxed the perfect cell and two of the defect's structures in DD-RSH-CAM, on the same lattice. The perfect cell's atoms moved by up to 0.03 Å, which gained 0.13 eV, and the defect's structures were given the same moves beforehand. The valence-band top is the perfect cell's highest level, moved by r²SCAN's step from its k-point to the true top. The gap of 4.34 eV is DD-RSH-CAM's by our DFT code on r²SCAN's structure, plus the 0.06 eV by which relaxing widened it at the cell's k-point. DD-RSH-CAM's share of exact exchange falls from 100% at short range to 18% at long range, which is the inverse of the crystal's electronic permittivity, and is half way between at 0.3 Å. Where a band edge is made of d levels whose shell isn't full, DD-RSH-CAM's gap can be far too wide: by 1 to 3 eV in the monoxides from MnO to NiO (Liu et al., 2020, J. Phys.: Condens. Matter 32, 015502). In our tests it is 0.7 eV too wide in TiO₂, whose shell is empty, and in LiCoO₂, whose cobalt has no moment, it is 6.5 eV where HSE06 gives 4.2.", "With r²SCAN, VASP also relaxed the states that are stable or nearly so in a larger supercell, of 130 atoms whose images lie 12.6 Å apart, and corrected them likewise. That changed their energies by −0.06 eV at +1. DD-RSH-CAM wasn't run in that cell, and its energies at those charges are given the same changes.", "As the Fermi level rises through the gap, the defect's charge goes from +1 to 0. (+1/0) is shallow: no deeper state of its electron was found, and a hydrogen-like model with a calculated band mass of 0.67 free-electron masses binds it by under 0.01 eV. No negative state was found to be stable in the gap.", "Counting from the valence-band top, the study from r²SCAN's energies, in HSE06's gap of 3.3 eV, has (+1/0) shallow, under 0.01 eV from the conduction-band bottom by a hydrogen-like model.", "At a charge of +1, it has 4 O at 2.06 Å.", "In DD-RSH-CAM some of the charge is in a band at a charge of 0, so that state is left out.", "The defect's own relaxation in DD-RSH-CAM gained 0.04 eV at +1.", "These further numbers aren't settled. A state at a charge of 0 isn't counted, since some of the charge is in a band. If it is counted, then by DD-RSH-CAM's own states, at +1 and 0, (+1/0) lies 0.14 eV below the conduction-band bottom. The energy of so spread an electron depends on the cell. At its one k-point, the perfect crystal's lowest empty level lies 0.27 eV above the conduction-band bottom, and the electron gains up to 0.36 eV by exchange with itself.", "Another form of this crystal is 2 meV per atom lower, so this one may be unstable to a distortion that this supercell can't hold.", "The functionals r²SCAN, HSE06 and DD-RSH-CAM agree that this defect can turn positive (a donor level), and that it is stable at a charge of +1 and 0. A level counts here however deep it is, and needn't dope the crystal. The one level that can be compared is (+1/0): r²SCAN, HSE06 and DD-RSH-CAM make it shallow by the same hydrogen-like model, and differ by under 1% of the gap. These results aren't independent: each hybrid starts from r²SCAN's structures and spins and tries no other charge, and r²SCAN takes HSE06's band edges."]}, "run_times": {"this_property": ["Our DFT code, r²SCAN DFPT permittivity and Born charges with their ground state (5 atoms, 250 k-points, further k-points of its own for the field's response): 17 s on 4 vCPUs (Intel Xeon).", "Our DFT code, RPA@r²SCAN dielectric matrix at one q-point with its ground state (5 atoms, 8 k-points, 582 empty bands, 150 eV screening cutoff): 5 s on 4 vCPUs (AMD EPYC).", "Our DFT code, DD-RSH-CAM single point (5 atoms, 128 k-points): 12 s on 16 vCPUs (AMD EPYC).", "Our DFT code, r²SCAN single point (5 atoms, 128 k-points): 5 s on 4 vCPUs (AMD EPYC).", "Our DFT code, HSE06 single point (5 atoms, 128 k-points): 11 s on 16 vCPUs (AMD EPYC).", "Our DFT code, r²SCAN single point with band energies (5 atoms, 250 k-points, bands at 4 k-points): 5 s on 4 vCPUs (AMD EPYC).", "Our DFT code, r²SCAN DFPT Γ-point phonons, permittivity and Born charges with their ground state (5 atoms, 250 k-points, further k-points of its own for the field's response): 31 s on 4 vCPUs (Intel Xeon).", "pydefect, finite-size charge corrections, 14 runs: 2 to 4 s each on 4 vCPUs, summing to 43 s.", "Its runs, timed or not, include those on the perfect crystal, and the semilocal search for the defect's structures."]}}